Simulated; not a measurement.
{"formula": "SeF", "space_group": "P1", "property": "dielectric response", "method": {"name": "r²SCAN perturbation theory for the field, and r²SCAN+rVV10 finite displacements for the vibrations, at 0 K", "program": "dft", "known_error": "In our tests against measurements, in r²SCAN, electronic permittivities of main-group and closed-shell compounds were typically 4% too high (65 crystals), and static ones under 20 were 4% off (85, mostly measured at room temperature)."}, "notes": ["In our tests on crystals that have gaps under 1.5 eV and no Pb or Bi, the electronic permittivity was up to 40% off.", "The indices and the reflectance, at normal incidence, hold well below the gap and above the vibrations, and the polarisability is by Clausius and Mossotti's relation. A single permittivity is a mean over directions, and the single index and the reflectance follow from the mean electronic permittivity. The principal indices are listed lowest first, and the birefringence is their spread.", "Tensors have x along a and y in the plane of a and b, and a Born tensor is that of the atom at its site's listed position, with a row for each direction of the field. An element's sites are numbered in the structure's order.", "The listed frequencies are harmonic, at Γ and transverse, with each degenerate set given once. Stability away from Γ wasn't calculated.", "The static permittivity is for a cell that keeps its shape, so it leaves out any part from a piezoelectric strain.", "The remaining notes are on the crystal's structure and ground state.", "The gap of a halide in r²SCAN+rVV10 is typically 25 to 35% too narrow, by our tests."], "caution": "Some of these results are doubtful; see the notes after them.", "values": {"static_permittivity": 5.89, "electronic_permittivity": 4.55, "ionic_permittivity": 1.34, "refractive_index": 2.13, "principal_refractive_indices": [1.85, 1.868, 2.595], "birefringence": 0.745, "reflectance_below_the_gap": 0.131, "electronic_polarisability_Å3_per_formula_unit": 5.25, "static_permittivity_tensor": [[7.72, 0.36, -0.75], [0.36, 4.93, -0.41], [-0.75, -0.41, 5.03]], "electronic_permittivity_tensor": [[6.7, 0.25, -0.2], [0.25, 3.47, -0.05], [-0.2, -0.05, 3.48]], "born_charges_e": [{"site": "Se1", "mean": -0.13, "tensor": [[0.04, -0.16, 0.64], [0.09, 0.2, 0.02], [0.46, 0.06, -0.63]]}, {"site": "Se2", "mean": 4.05, "tensor": [[2.76, 0.29, -0.68], [0.39, 4.1, -0.43], [-0.05, -0.55, 5.28]]}, {"site": "Se3", "mean": 0.24, "tensor": [[0.01, 0.42, -0.11], [-0.31, 0.13, -0.01], [0.04, -0.17, 0.59]]}, {"site": "Se4", "mean": 0.13, "tensor": [[0.3, -0.1, -0.55], [0.24, 0.07, -0.17], [-0.44, -0.09, 0.04]]}, {"site": "F1", "mean": -1.13, "tensor": [[-0.56, -0.43, 0.32], [-0.22, -1.62, 0.64], [0.24, 0.91, -1.22]]}, {"site": "F2", "mean": -1.0, "tensor": [[-1.48, 0.14, -0.42], [0.25, -0.5, 0.16], [-0.51, 0.1, -1.03]]}, {"site": "F3", "mean": -1.06, "tensor": [[-0.7, -0.32, 0.05], [-0.46, -1.75, 0.24], [0.13, 0.35, -0.72]]}, {"site": "F4", "mean": -1.11, "tensor": [[-0.36, 0.16, 0.75], [0.01, -0.64, -0.45], [0.12, -0.6, -2.31]]}], "infrared_active_frequencies_cm-1": [30, 53, 58, 71, 85, 109, 112, 128, 146, 200, 231, 233, 250, 282, 323, 333, 371, 489, 515, 620, 650], "permittivity_that_each_adds": [0.15, 0.13, 0.07, 0.02, 0.04, 0.03, 0.01, 0.01, 0.06, 0.02, 0.05, 0.05, 0.02, 0.01, 0.01, 0.12, 0.03, 0.28, 0.02, 0.11, 0.11], "other_optical_frequencies_cm-1": [], "highest_polar_longitudinal_frequency_cm-1": 687}, "structure": {"cell": {"a": 4.874, "b": 4.861, "c": 7.541, "alpha": 100.57, "beta": 103.21, "gamma": 105.19}, "sites": [["Se", "1a", 0, 0, 0], ["Se", "1a", 0.0069, 0.6572, 0.6195], ["Se", "1a", 0.3664, 0.8581, 0.189], ["Se", "1a", 0.5623, 0.6185, -0.0212], ["F", "1a", 0.131, 0.9684, 0.5235], ["F", "1a", 0.6583, 0.6945, 0.5509], ["F", "1a", 0.8182, 0.3326, 0.6877], ["F", "1a", 0.9585, 0.4286, 0.4031]], "relaxed_in": "r²SCAN+rVV10", "starting_structure": "a calculated one from the Alexandria database"}, "ground_state": {"method": "r²SCAN+rVV10", "program": "dft", "energy_above_hull_meV_per_atom": 40, "magnetic_order": "none"}, "notes_on_the_results": {"notes": ["The least direct gap is only 1.50 eV in r²SCAN+rVV10, whose gaps are usually too narrow, so the electronic permittivity and the figures that grow with it may be too large. In our tests r²SCAN's ε∞ was 7% above measurement in GaAs, but 29% in Cu₂O, whose band edge has d states.", "Of the 1.34 that the ions add to the mean permittivity, 0.28 comes from the vibration at 489 cm⁻¹ (kinetic energy 70% F and 30% Se), 0.15 from that at 30 cm⁻¹ (74% Se and 26% F) and 0.13 from that at 53 cm⁻¹ (60% Se and 40% F). The polar vibrations' mean frequency, weighted by what each adds and taken over inverse squares, is 72 cm⁻¹.", "The lowest optical vibration's kinetic energy is 74% Se and 26% F, and the highest one's 82% F and 18% Se.", "The remaining notes are on the crystal's structure and ground state.", "Another structure of this formula, one from Alexandria in space group P1 too but with its atoms arranged differently, lies 7 meV per atom below the crystal."]}, "run_times": {"this_property": ["r²SCAN+rVV10 finite-difference Γ-point phonons with their ground state (8 atoms, 160 k-points): 4.5 min on 16 vCPUs (Intel Xeon).", "r²SCAN DFPT permittivity and Born charges with their ground state (8 atoms, 160 k-points, further k-points of its own for the field's response): 99 s on 16 vCPUs (Intel Xeon).", "Together these used 98 vCPU-minutes."]}}